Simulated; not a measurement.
{"formula": "Sr2SnBi4", "space_group": "P-4m2", "property": "optical response and colour of a metal", "method": {"name": "r²SCAN+rVV10", "program": "dft", "known_error": "In our tests on 21 metals, its reflectance near 633 nm missed the measured one by 4 percentage points in the median, but by 19 to 28 in copper, TiN and AuAl₂, and in an earlier test by 38 in VN."}, "notes": ["The spectrum is that of independent particles, without local fields or spin–orbit coupling. The free electrons' damping isn't calculated, but taken as 0.1 eV. The transitions between bands are smeared by 0.1 eV, and their lifetimes, which would smooth peaks and dips, are left out.", "A reflectance is a flat surface's at normal incidence, and the colour is that of its mirror reflection in daylight. They and ε are means over polarisations. The film is free-standing and has that mean ε, and the sunlight is AM1.5G. The sphere is far smaller than the wavelength, and a value for a range is a mean over photon energy. The dip is the lowest clear local minimum from 390 to 750 nm, and its place is only rough.", "The lowest plasmon is taken as the first energy at which ε₁ rises through zero with an ε₂ under 2, or under 5 if that zero is sharp. The strongest peak of energy loss can lie far higher. Over 8 eV ε₁ often grazes zero, so the plasmon can be many eV wide, and another zero could have counted. Its energy hasn't been tested against measurement."], "values": {"unscreened_plasma_energy_of_free_electrons_eV": 4.41, "least_unscreened_plasma_energy_over_polarisations_eV": 0.9, "polarisation_of_plasmon_and_onset": "across c", "lowest_plasmon_eV": 12.8, "interband_onset_eV": null, "reflectance_percent": {"450 nm": 53, "550 nm": 38, "633 nm": 43, "650 nm": 46}, "permittivity_at_633_nm": {"ε1": 1.1, "ε2": 11}, "dip_in_reflectance": {"wavelength_nm": 560, "reflectance_percent": 38}, "interband_ε2": {"0.5 eV": 24, "0.75 eV": 14, "1 eV": 11, "1.25 eV": 13, "1.5 eV": 10, "2 eV": 11, "3 eV": 14, "5 eV": 5.9}, "colour_CIELAB": {"L*": 70, "a*": 7, "b*": -12, "C*": 14}, "sunlight_absorbed_by_an_opaque_piece_percent": 46, "daylight_through_a_10_nm_film_percent": 37, "width_of_hyperbolic_range_eV": 0.45, "absorption_of_a_small_sphere_in_water_um2_per_um3": {"400 to 700 nm": 16, "700 to 1350 nm": 8.0}, "mean_interband_ε2_from_800_to_2500_nm": 13}, "structure": {"cell": {"a": 4.633, "c": 11.199}, "sites": [["Sr", "2g", 0, 0.5, 0.2608], ["Sn", "1a", 0, 0, 0], ["Bi", "1c", 0.5, 0.5, 0.5], ["Bi", "1d", 0, 0, 0.5], ["Bi", "2g", 0, 0.5, 0.8326]], "relaxed_in": "r²SCAN+rVV10", "starting_structure": "a calculated one from the Alexandria database"}, "ground_state": {"method": "r²SCAN+rVV10", "program": "dft", "energy_above_hull_meV_per_atom": 80, "magnetic_order": "none"}, "notes_on_the_results": {"notes": ["The free electrons' plasma energy is 4.41 eV (5.4 across c and 0.9 along c). The plasmon is given for light polarised across c, where the crystal conducts best. That polarisation's ε₁ first rises through zero at 1.98 eV, but with an ε₂ of 9.5 that is too damped to count as a plasmon. The lowest zero that is sharp, or has little loss, is the plasmon at 12.80 eV.", "Up to 8 eV, the mean ε₂ of the transitions between bands has local peaks of 16 at 1.8 eV, 19 at 2.7 eV and 11 at 4.4 eV. For light polarised across c, the ε₂ of the transitions between bands is already over 1 at 0.3 eV, the lowest energy that is looked at, so no onset is given. A clear window, in which it stays under 1 just above the plasmon, is looked for only where the plasmon lies under 5 eV.", "At 633 nm, by axis, ε is −0.31 + 9.5i across c and 3.9 + 15i along c. Depending on the polarisation, it reflects 42% across c and 45% along c, a contrast of 3 points.", "Between 0.5 and 5 eV, a small sphere of it in water absorbs with its most prominent peak at 1.96 eV, where its cross-section for each volume is 17 μm² per μm³ and ε is −0.28 + 9.5i for the polarisation that absorbs most. By 5 eV that cross-section has risen further, to 87. The sphere's plasmon needs ε₁ near −3.5 and a small ε₂.", "From 0.76 eV to 1.21 eV the crystal is hyperbolic: ε₁ is negative for one polarisation and positive for another, and in both larger in size than ε₂. The loss matters least at 1.04 eV, where ε is −21 + 13i across c and 19 + 12i along c. Its lower end is set by the positive ε₁, and just beyond it ε is 15 + 15i along c. Its upper end is set by the negative ε₁, and just beyond it ε is −12 + 13i across c. The next widest such range is from 0.30 to 0.59 eV.", "The remaining notes are on the crystal's structure and ground state.", "Spin–orbit coupling takes the ground state's density of states at the Fermi level from 0.29 to 0.38 per eV per atom."]}, "run_times": {"this_property": ["r²SCAN+rVV10 single point with independent-particle optics (7 atoms, 256 k-points, 128-point k-mesh for the optics, 124 bands, k·p interpolation between the k-points): 2.5 min on 4 vCPUs (Intel Xeon)."]}}